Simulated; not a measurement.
{"formula": "KLiN2H4S2O6", "space_group": "P2_1", "property": "orbital make-up of the electronic states", "method": {"name": "r²SCAN, with Löwdin's projections of the states", "program": "our DFT code", "known_error": "In our tests on 61 crystals, our DFT code and VASP agreed within 0.05 eV on a centre and 1 point on a share nine times in ten, but another choice of orbitals often changes a share by 10 to 60% of itself, and typically moves a centre by 0.1 eV, or by 0.3 for an early metal's d and 0.7 for a metal's p."}, "notes": ["Our DFT code projects the states on free atoms' orbitals, made orthogonal by Löwdin's method, and our own script averages over energy, so counts and shares are approximate.", "A shell's centre is the mean energy of the middle 80% of its filled states, over all its element's atoms, and its marks are the means around their 10% and 90% points. Its count includes its share of the bonds, so a formally empty shell has one too.", "What a shell has below the lowest energy that is counted, as in the 2s bands of N, O and F, is left out, so its count can be short.", "Energies are from the valence-band top, and states are counted down to −12 eV, or −17 for K 3p. A shell may have gaps between its marks, so its centre is a mean and needn't be a level. Weight in a distant band can pull a mark far out, and the centre too.", "The shares of the highest filled and the lowest empty state are means over any states that are degenerate with them. Those within 0.3 eV can differ, since a flatter band nearby can outweigh that state.", "The remaining notes are on the crystal's structure and ground state.", "The gap in r²SCAN is typically 20 to 30% too narrow, by our tests."], "caution": "Some of these results are doubtful; see the notes after them.", "values": {"filled_shells": {"K 3p": {"electrons_per_atom": 6.0, "centre_eV": -10.76, "lower_mark_eV": -10.8, "upper_mark_eV": -10.6}, "N 2p": {"electrons_per_atom": 4.3, "centre_eV": -4.08, "lower_mark_eV": -8.2, "upper_mark_eV": -0.2}, "H 1s": {"electrons_per_atom": 0.5, "centre_eV": -6.78, "lower_mark_eV": -9.3, "upper_mark_eV": -3.6}, "S 3p": {"electrons_per_atom": 1.3, "centre_eV": -6.22, "lower_mark_eV": -7.8, "upper_mark_eV": -3.9}, "O 2p": {"electrons_per_atom": 4.9, "centre_eV": -2.65, "lower_mark_eV": -6.4, "upper_mark_eV": -0.3}}, "shares_within_0.3_eV_of_the_valence_band_top_percent": {"O 2p": 62, "N 2p": 35, "the rest": 3}, "shares_within_0.3_eV_of_the_conduction_band_bottom_percent": {"H 1s": 13, "O 2p": 2, "N 2p": 1, "the rest": 84}, "shares_of_the_highest_filled_state_percent": {"O 2p": 48, "N 2p": 48, "the rest": 3}, "shares_of_the_lowest_empty_state_percent": {"H 1s": 12, "O 2p": 1, "N 2p": 1, "the rest": 86}}, "structure": {"cell": {"a": 5.18, "b": 8.461, "c": 8.836, "beta": 105.15}, "sites": [["K", "2a", 0.2039, 0, 0.0379], ["Li", "2a", 0.0979, 0.6892, 0.6581], ["N", "2a", 0.4128, 0.3092, 0.7375], ["N", "2a", 0.4462, 0.4518, 0.4266], ["H", "2a", 0.3268, 0.5476, 0.4291], ["H", "2a", 0.3569, 0.9827, 0.5408], ["H", "2a", 0.46, 0.3397, 0.6356], ["H", "2a", 0.4897, 0.2011, 0.7771], ["S", "2a", 0.0857, 0.308, 0.7055], ["S", "2a", 0.3608, 0.3701, 0.25], ["O", "2a", 0.0022, 0.4734, 0.6789], ["O", "2a", 0.0339, 0.7116, 0.4337], ["O", "2a", 0.0334, 0.243, 0.8465], ["O", "2a", 0.0777, 0.3307, 0.2264], ["O", "2a", 0.4033, 0.4822, 0.1333], ["O", "2a", 0.4727, 0.7288, 0.738]], "relaxed_in": "r²SCAN", "starting_structure": "a measured one from the Crystallography Open Database"}, "ground_state": {"method": "r²SCAN", "program": "our DFT code", "energy_above_hull_meV_per_atom": 74, "magnetic_order": "none"}, "notes_on_the_results": {"notes": ["The highest energy at which K 3p holds most of the states is −10.70 eV, and the next band begins 1.00 eV above that.", "The rest of the states lies in shells that aren't named, such as most elements' outer s, or in no orbital, as between the atoms. At the conduction-band bottom it is so large that the named shells are a poor description. Most metals' empty p shells aren't projected on, so their neighbours' counts and shares take in part of that weight."]}, "run_times": {"this_property": ["Our DFT code, r²SCAN single point with density of states (32 atoms, 45 k-points, 539-point k-mesh for the density of states): 99 s on 16 vCPUs (AMD EPYC)."]}}